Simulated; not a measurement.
{"formula": "CuAs2Cl", "space_group": "R3m", "property": "spin–orbit splittings at the band edges", "method": {"name": "r²SCAN with spin–orbit coupling", "program": "dft", "known_error": "In our tests on 11 semiconductors with no atom heavier than tellurium, r²SCAN's split-off energies were typically 5% under the measured ones (in Carrier and Wei, arXiv:cond-mat/0403409), while its gaps are usually too narrow, and its spin splittings have had only one test against measurement (Sakano et al., arXiv:1205.3005)."}, "notes": ["The bands, and so the gap, were made self-consistent with spin–orbit coupling, with no atom moved.", "Coordinates of k are in the reciprocal axes of the conventional cell.", "The remaining notes are on the crystal's structure and ground state.", "r²SCAN binds monovalent Cu in halides too weakly against divalent Cu and the metal, by 0.3 to 0.5 eV for each Cu atom in our tests against measurement. So it makes the real CuCl, CuBr and CuI unstable, and halides with less Cu too stable.", "r²SCAN+rVV10 puts Cu's and Ag's filled d levels too high, so such a compound's gap is typically 0.6 to 1.1 eV too narrow, and can close."], "values": {"r²SCAN_gap_without_the_coupling_eV": 0.47, "r²SCAN_gap_with_the_coupling_eV": 0.42, "valence_top_at": "near k = (0.1, 0.08, 1.47)", "conduction_bottom_at": "near k = (0.32, 0.35, 0.5)", "valence_spin_splitting_meV": 32, "conduction_spin_splitting_meV": 47}, "structure": {"cell": {"a": 3.584, "c": 22.017}, "sites": [["Cu", "3a", 0, 0, 0], ["As", "3a", 0, 0, 0.2498], ["As", "3a", 0, 0, 0.5189], ["Cl", "3a", 0, 0, 0.7152]], "relaxed_in": "r²SCAN+rVV10", "starting_structure": "a calculated one from the Alexandria database"}, "ground_state": {"method": "r²SCAN+rVV10", "program": "dft", "energy_above_hull_meV_per_atom": 92, "magnetic_order": "none"}, "notes_on_the_results": {"notes": ["Without the coupling, neither edge is a threefold level that lies clear of the other bands, so no split-off energy is given.", "Spins at the valence edge: the band's two branches lie 32 meV apart. The edge is a valley away from the k-points at which time reversal makes them meet, so it has no linear coefficient.", "Spins at the conduction edge: the band's two branches lie 47 meV apart. The edge is a valley away from the k-points at which time reversal makes them meet, so it has no linear coefficient.", "The remaining notes are on the crystal's structure and ground state.", "The crystal lies 92 meV per atom above another structure of this formula, one from our own calculations in space group R3m too but with its atoms arranged differently."]}, "run_times": {"this_property": ["r²SCAN single point, 2 runs (4 atoms): 6 s (121 k-points) and 7 s (512 k-points) on 4 vCPUs (AMD EPYC).", "r²SCAN single point with band energies, 4 runs (4 atoms, 338 k-points): from 4 s (bands at 15 k-points) to 8 s (bands at 20 k-points) on 4 vCPUs (AMD EPYC), summing to 23 s.", "r²SCAN+SOC single point with band energies (4 atoms, 242 k-points, with a search for the band edges over many further k-points): 10 s on 16 vCPUs (AMD EPYC).", "Together these used 5.1 vCPU-minutes."]}}